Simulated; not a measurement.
{"formula": "CuAl", "space_group": "P2_1/m", "property": "surface energy and work function", "of": {"face": "(1 0 -3)", "termination": "CuAl, with CuAl at 0.21 Å beneath it as cut"}, "method": {"name": "r²SCAN on a slab", "program": "dft", "known_error": "In our r²SCAN tests, work functions were 0.2 eV too low on average and up to 0.7 (37 faces of 16 crystals), and five elements' mean surface energies within 21% of measurement; compounds' are untested."}, "notes": ["The surface stress is rough: in our test on one face of a metal, it went from 0.8 to 1.9 N/m with the mesh and the thickness.", "The cut breaks 33.7 Cu–Al (2.47 to 2.59 Å), 7.5 Al–Al (2.72 to 2.86 Å) and 3.7 Cu–Cu (2.68 Å) bonds per nm², for the two new faces together.", "The slab is bare and stoichiometric. A learned potential (PET-OMat) chose its cut and starting positions, from which r²SCAN relaxed it. A reconstruction may have been missed, and no other thickness was tried."], "caution": "The crystal's structure or ground state is in some doubt; see the notes after the results.", "structure": {"cell": {"a": 6.059, "b": 2.87, "c": 6.268, "beta": 96.06}, "sites": [["Cu", "2e", 0.1726, 0.25, 0.0291], ["Cu", "2e", 0.3191, 0.25, 0.4486], ["Al", "2e", 0.5101, 0.25, 0.8168], ["Al", "2e", 0.9071, 0.25, 0.3148]], "relaxed_in": "r²SCAN", "starting_structure": "a calculated one from the Alexandria database", "slab": {"atoms": 48, "thickness_A": 12.2, "surface_cell": {"a": 2.87, "b": 18.59, "gamma": 90.0}}}, "values": {"surface_energy_J_per_m2": 1.54, "work_function_eV": 4.62, "tensile_surface_stress_averaged_over_directions_N_per_m": 3.0, "outer_atoms_move_out_from_slab_middle_A": {"Cu": -0.05, "Al": {"least": -0.03, "greatest": 0.13}}}, "ground_state": {"method": "r²SCAN", "program": "dft", "energy_above_hull_meV_per_atom": 73, "magnetic_order": "none"}, "notes_on_the_results": {"notes": ["The remaining notes are on the crystal's structure and ground state.", "The crystal lies 73 meV per atom above another structure of this formula, a measured one (COD 9017528) in space group C2/m."]}, "run_times": {"this_property": ["The learned potential PET-OMat, first guess at the structure, which DFT may not use (8 atoms): 11 s on 4 vCPUs (AMD EPYC).", "The learned potential PET-OMat, screening and relaxations of candidate slabs, 3 runs (at most 112 atoms): from 42 s (1 face) to 2.7 min (14 faces) on 16 vCPUs, summing to 5.3 min.", "r²SCAN relaxation in a fixed cell, 4 runs (cell with vacuum): from 26 s (24 atoms, 78 k-points, 4 steps) to 62 s (40 atoms, 36 k-points, 4 steps) on 16 vCPUs, summing to 3.1 min.", "r²SCAN single point, 8 runs: from 9 s (8 atoms, 1,824 k-points) to 81 s (40 atoms, 81 k-points, cell with vacuum) on 16 vCPUs, summing to 5.2 min.", "Together these used 3.7 vCPU-hours.", "These runs were for 4 cuts of its faces together."]}}